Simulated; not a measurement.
{"formula": "Ca3Co2Ge4", "space_group": "C2/m", "property": "magnetic ground state among collinear orders", "method": {"name": "r²SCAN", "program": "dft", "known_error": "On metals of V to Ni other than oxides and halides in our tests, it told rightly whether a magnet has a net moment or is an antiferromagnet in 82 of 96, made strong magnets' net moments 14% too large on average, and gave moments to 13 of 22 that have no magnetic order. Its competing phases and elements may have used any of our builds. Put on one zero, their energies agreed within 0.13 meV per atom in nine of ten, but about one magnetic run in fifty ended in another state."}, "notes": ["The moments are spins alone, and a site's is that within a sphere whose radius is about 0.4 of its atom's shortest bond.", "r²SCAN puts the magnetic metals Cr, Fe and Co too low in energy beside many of their compounds, so one that has been made can seem unstable, most of all where that element is among its competing phases.", "Plain r²SCAN's moments in the antiferromagnetic metals that we tested were about right where the measured ones are large, but 1 to 2 μB too high where those are about 2 μB or less. Plain r²SCAN also gives moments, small or large, to many metals that have no magnetic order."], "caution": "Some of these results are doubtful; see the notes after them.", "values": {"magnetic_order": "antiferromagnetic", "kind_of_order_is_decided_in_this_method": true, "net_moment_μB_per_formula_unit": 0.0, "site_moments_μB": {"Co": [1.22, -1.22]}, "list_of_orders": [{"order": "the ground state's order (spins opposed in half of the Co–Co pairs at 3.11 Å, none at 5.25 Å and none at 6.11 Å)", "energy_meV_per_magnetic_atom": -19.2}, {"order": "spins opposed in half of the Co–Co pairs at 3.11 Å, all at 5.25 Å and all at 6.11 Å", "energy_meV_per_magnetic_atom": -16.6}, {"order": "spins opposed in half of the Co–Co pairs at 3.11 Å, none at 5.25 Å and all at 6.11 Å", "energy_meV_per_magnetic_atom": -15.7}, {"order": "spins opposed in half of the Co–Co pairs at 3.11 Å, all at 5.25 Å and none at 6.11 Å", "energy_meV_per_magnetic_atom": -12.5}, {"order": "parallel spins", "energy_meV_per_magnetic_atom": 0}, {"order": "spins opposed in all of the Co–Co pairs at 3.11 Å, all at 5.25 Å and all at 6.11 Å", "energy_meV_per_magnetic_atom": 12.7}]}, "structure": {"cell": {"a": 10.945, "b": 4.179, "c": 8.083, "beta": 106.33}, "sites": [["Ca", "2a", 0, 0, 0], ["Ca", "4i", 0.3866, 0, 0.3093], ["Co", "4i", 0.3076, 0, 0.6377], ["Ge", "4i", 0.1134, 0, 0.4059], ["Ge", "4i", 0.2811, 0, 0.9175]], "relaxed_in": "r²SCAN", "starting_structure": "a calculated one from the Alexandria database"}, "ground_state": {"method": "r²SCAN", "program": "dft", "energy_above_hull_meV_per_atom": 61}, "notes_on_the_results": {"notes": ["By their coarse meshes of k-points, the list's energies can be several meV off.", "Spins are opposed in half of the Co–Co pairs at 3.06 Å and in all at 4.18 Å. The spins form (110) layers 1.5 to 2.4 Å apart, two up and two down.", "This is the lowest state found from 13 collinear starts. The list's distances and energies, per Co, are from rougher runs with fewer k-points, on the structure relaxed from parallel spins. With the two compared states relaxed and with the full k-points, this state lies 26 meV per Co below parallel spins. The list leaves out further states, from −9.0 up.", "By our own fit to the orders' energies, the couplings compete. So a non-collinear order, which this search leaves out, may be lower.", "In its magnetic order, a distortion strains the crystal by up to 0.2% and shifts atoms by up to 0.02 Å, which is averaged out in the structure that is given."]}}